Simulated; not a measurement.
{"formula": "Ba4CaCu2Cr4F28", "space_group": "C2", "property": "band gap", "method": {"name": "HSE06, without phonons or spin–orbit coupling", "program": "dft", "known_error": "In our tests on 44 magnetic insulators of 3d metals, HSE06 missed the measured gap, mostly an edge of absorption, by 0.7 eV on average, and was usually too wide."}, "notes": ["HSE06 can hold up moments and open a false gap in a compound that is really a metal, as many with one d electron or a mixed valence are.", "Coordinates of k are in the reciprocal axes of the conventional cell.", "The remaining notes are on the crystal's structure and ground state.", "r²SCAN+U can choose the wrong magnetic order, or give one to a crystal that really has none."], "caution": "The crystal's structure or ground state is in some doubt; see the notes after the results.", "structure": {"cell": {"a": 13.845, "b": 5.259, "c": 14.762, "beta": 91.08}, "sites": [["Ba", "4c", 0.1803, 0, 0.3753], ["Ba", "4c", 0.1909, 0.1079, 0.8692], ["Ca", "2a", 0, 0.621, 0], ["Cu", "4c", 0.0039, 0.5471, 0.2522], ["Cr", "4c", 0.1217, 0.0355, 0.6301], ["Cr", "4c", 0.1195, 0.0626, 0.1241], ["F", "4c", -0.0022, 0.0966, 0.4094], ["F", "4c", 0.0097, 0.9823, 0.9087], ["F", "4c", 0.053, 0.4886, 0.8631], ["F", "4c", 0.0648, 0.6007, 0.361], ["F", "4c", 0.0755, 0.8534, 0.733], ["F", "4c", 0.0839, 0.2441, 0.2314], ["F", "4c", 0.1243, 0.3457, 0.0437], ["F", "4c", 0.1452, 0.7566, 0.5648], ["F", "4c", 0.1203, 0.3267, 0.7031], ["F", "4c", 0.1271, 0.7663, 0.1985], ["F", "4c", 0.1595, 0.849, 0.0261], ["F", "4c", 0.1785, 0.2252, 0.5383], ["F", "4c", 0.2494, 0.6173, 0.8428], ["F", "4c", 0.244, 0.9939, 0.6839]], "relaxed_in": "r²SCAN+U (U = 1 eV on Cr)", "starting_structure": "a calculated one from the Materials Project"}, "values": {"band_gap_eV": 1.38, "gap_type": "direct", "valence_top_at": "zone-boundary point k = (0.5, 0.5, −0.5)", "conduction_bottom_at": "zone-boundary point k = (0.5, 0.5, −0.5)", "least_direct_gap_eV": 1.38, "sizes_of_the_largest_moments_within_atomic_spheres_μB": {"Cr": 2.41, "Cu": 0.82}}, "ground_state": {"method": "r²SCAN+U", "program": "dft", "energy_above_hull_meV_per_atom": 20, "band_gap_eV": 0.31, "magnetic_order": "ferrimagnetic", "kind_of_order_is_decided_in_this_method": false}, "notes_on_the_results": {"notes": ["Both edges belong to the majority spin.", "The valence bands are as high at the zone-boundary point k = (1, 0, 0), to within 0.01 eV.", "The conduction bands are as low at a point near k = (1, 0.33, 0), to within 0.01 eV.", "The remaining notes are on the crystal's structure and ground state.", "The crystal's relaxation moved far from the starting structure.", "The magnetic order is undecided, since the lowest states are too close to rank with confidence."]}, "run_times": {"this_property": ["HSE06 single point with band energies (39 atoms, 12 k-points, bands at 4 k-points, spin-polarised): 4.6 min on 16 vCPUs (Intel Xeon)."]}}